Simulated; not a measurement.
{"formula": "RbNaZn3O4", "space_group": "Cm", "property": "Bader charges", "method": {"name": "r²SCAN, with Bader's analysis of the density", "program": "our DFT code", "known_error": "In our tests on over 100 crystals, our DFT code's and VASP's mean charges of an element differed by 0.01 e in the median, and by about 0.3 e at most, in perchlorates, where our DFT code's match a calculation with all the electrons."}, "notes": ["Sites are numbered by element in the order of the structure's list, and are given only where an element's atoms differ by 0.05 e or more.", "A Bader charge is not an oxidation state: in a salt it's usually smaller, and in an alloy it also counts how the atoms share the space.", "Our own script averages the atoms' charges, and gives any maximum of the density on a bond between two like atoms of a non-metal or metalloid to those atoms.", "The remaining notes are on the crystal's structure and ground state.", "The gap of an oxide of Zn, Cd, In or tetravalent Sn in r²SCAN is often half the real one."], "values": {"mean_charges_e": {"Rb": 0.82, "Na": 0.85, "Zn": 1.23, "O": -1.34}, "charges_of_unlike_sites_e": {"O1": -1.32, "O2": -1.31, "O3": -1.33, "O4": -1.39}, "mean_basin_volumes_Å3": {"Rb": 22.0, "Na": 8.2, "Zn": 11.3, "O": 14.8}}, "structure": {"cell": {"a": 11.837, "b": 3.419, "c": 8.346, "beta": 133.16}, "sites": [["Rb", "2a", 0, 0, 0], ["Na", "2a", 0.3817, 0, 0.5538], ["Zn", "2a", 0.1949, 0, 0.8325], ["Zn", "2a", 0.6376, 0, 0.4485], ["Zn", "2a", 0.8178, 0, 0.1997], ["O", "2a", 0.2142, 0, 0.6226], ["O", "2a", 0.4068, 0, 0.1977], ["O", "2a", 0.6331, 0, 0.8657], ["O", "2a", 0.7418, 0, 0.3393]], "relaxed_in": "r²SCAN", "starting_structure": "a calculated one, made by putting other elements into a structure from the Materials Project or the Crystallography Open Database and relaxing it with the learned potential PET-OMat"}, "ground_state": {"method": "r²SCAN", "program": "our DFT code", "energy_above_hull_meV_per_atom": 8, "magnetic_order": "none"}, "run_times": {"this_property": ["Our DFT code, r²SCAN single point with Bader charges (9 atoms, 375 k-points): 20 s on 4 vCPUs (AMD EPYC)."]}}